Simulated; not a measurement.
{"formula": "ScNiIrZn", "space_group": "Pmmm", "property": "Mössbauer parameters", "of": {"nucleus": "193Ir"}, "method": {"name": "r²SCAN", "program": "dft", "known_error": "These runs use's own PAW data, which differ from the ground state's."}, "notes": ["Spin–orbit coupling is left out, which can move the gradients at and beside Ir. In our tests it moved some heavy elements' by next to nothing, and Bi's in Bi₂Se₃ by over half."], "structure": {"cell": {"a": 3.484, "b": 4.024, "c": 4.039}, "sites": [["Sc", "1a", 0, 0, 0], ["Ni", "1d", 0.5, 0, 0.5], ["Ir", "1f", 0.5, 0.5, 0], ["Zn", "1g", 0, 0.5, 0.5]], "relaxed_in": "r²SCAN", "starting_structure": "a calculated one from the Alexandria database"}, "values": {"sites": {"Ir": {"isomer_shift_mm_per_s": 0.54, "quadrupole_splitting_mm_per_s": -3.08, "Vzz_1e21_V_per_m2": -19.7, "asymmetry": 0.3, "Vzz_axis": "along c"}}}, "ground_state": {"method": "r²SCAN", "program": "dft", "energy_above_hull_meV_per_atom": 101, "magnetic_order": "none"}, "notes_on_the_results": {"notes": ["The parameters are for atoms at rest. Velocities are for the γ ray of 73 keV. The splitting has the sign of eQVzz, for the ground level's tabulated quadrupole moment Q of +751 mb (Stone, IAEA, INDC(NDS)-0833, 2021).", "By Löwdin's projections in the DFT code, Ir's d orbitals hold 8.33 electrons, and dxy + dx²−y² − (dxz + dyz)/2 − dz² is −0.04, with z along the axis of Vzz. These counts move charge from anions to cations, so they compare only between sites with like neighbours, and to about 0.03 electron. A positive imbalance makes Vzz more positive, but uneven p orbitals, which aren't counted, often outweigh it.", "The isomer shift is against Ir metal, from the density at the nucleus by a straight line that is fitted to the measured shifts of 7 sites. So few sites make the known error itself unsure, and five of them are complex ions, which we calculated in salts of our own choice."]}, "run_times": {"this_property": ["r²SCAN single point with electric field gradients (4 atoms, 17,480 k-points): 4.2 min on 4 vCPUs (Intel Xeon).", "r²SCAN single point with electric field gradients on a coarser k-mesh as a check (4 atoms, 6,936 k-points): 55 s on 4 vCPUs (Intel Xeon).", "r²SCAN single point (4 atoms, 3,696 k-points): 24 s on 4 vCPUs (AMD EPYC).", "Together these used 22 vCPU-minutes."]}}